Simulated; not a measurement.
{"formula": "Sc2O3", "space_group": "Ia-3", "property": "a dopant's or impurity's charge states, levels and formation energy", "of": {"defect": "K on Sc's site", "site": ["Sc", "8a", 0, 0, 0]}, "series": ["Guests on Sc's site in Sc2O3 (Ia-3)", "K on Sc's site in different crystals"], "results": {"r²SCAN": {"method": {"name": "r²SCAN supercell at one k-point, searched from several starting structures in PBEsol, corrected for its size, and set against HSE06's band edges, with the energies of the states that are stable or nearly so from a larger supercell of 160 atoms", "program": "VASP 6.6.1 for the supercells and the alignment of the band edges, and our DFT code for the host's permittivities, gap in HSE06 and competing phases, with our own scripts for the search, the relaxations and the size correction", "known_error": "As it's run here, against 16 measured levels of s and p elements on a site (12 in Si or Ge), this method was 0.09 eV off on average, or 7% of the gap (34% at worst), where guessing mid-gap is 31% off. That passed our mark. It gave no value for 2 more. The tests of the method as it's run here weren't blind: the calculation, and our rules for which values count, were refined after results on those cases had been seen, though nothing was fitted to them. Localised holes have come out as much as 0.8 eV too deep, which for Zn in Ga₂O₃ was 108% of the measured depth. Formation energies were checked only for 8 interstitial 3d metals in Si, and were 0.43 eV (16%) from measured ones on average, and mostly too low.", "formation_energies": "They are VASP's, all lowered by 0.03 eV, which is our DFT code's difference from it on single points at a charge of −2, each with its own elements. That is because VASP's PAW files here are lighter."}, "values": {"host_band_gap_in_HSE06_eV": 5.69, "stable_charges": [0, -1, -2], "further_charges_may_be_stable": true, "transition_levels": [{"charges": "0/-1", "above_valence_band_eV": null, "below_conduction_band_eV": null}, {"charges": "-1/-2", "rests_on": "the carrier's orbital in the distorted cell without it, which avoids self-interaction", "above_valence_band_eV": 1.38, "below_conduction_band_eV": 4.31, "kind": "hole localised at the defect"}], "formation_energy_with_fermi_level_at_valence_band_top_eV": {"0": null, "-1": 5.58, "-2": 6.96}, "formation_energy_with_fermi_level_in_mid_gap_eV": 1.26, "growth_for_these_energies": {"favours_the_defect": "most", "chemical_potentials_from_elements_at_0_K_eV": {"K": -1.91, "Sc": -8.01}, "in_equilibrium_with": ["O₂ gas at 1000 K and 1 bar", "solid KScO₂ from the Materials Project"]}, "unpaired_electrons": {"-1": 1, "-2": 0}, "capture_of_a_carrier": {"charge_before": -1, "captures": "electron", "zero_phonon_line_eV": 4.31, "relaxation_energy_eV": 1.18, "mean_phonon_energy_meV": 62, "huang_rhys_factor": 19.0, "classical_barrier_to_nonradiative_capture_eV": 2.07, "emission_peak_if_radiative_eV": 3.13, "emission_width_at_300_K_eV": 0.7}}, "bader_charges": {"method": "Bader's partition of r²SCAN's density in our DFT code, on VASP's structures and spins, in units of e. They are usually much smaller than formal charges.", "by_the_cell's_charge": {"−2": {"guest": 0.78, "atom_that_it_replaces": 2.1, "nearest_neighbours": [{"element": "O", "count": 6, "mean_charge": -1.37, "in_the_perfect_crystal": -1.4}]}}}, "second_code": {"method": "Our DFT code repeated the stable states in r²SCAN as single points on VASP's structures and spins, with its own PAW files and its own energies of the elements. It then searched each for a lower electronic state, with the spin free and the atoms held. The structures, the band edges, any change in a larger supercell and any hydrogen-like estimate are taken from the first calculation, so those aren't checked. For a localised carrier only the closed shell at its structure was repeated, since its energy is taken from that.", "levels_above_valence_band": {"(−1/−2)": {"VASP_eV": 1.38, "dft_eV": 1.38, "difference_as_percent_of_the_gap": 0.0}}, "formation_energy_from_the_elements_in_mid_gap": {"VASP_eV": 7.39, "dft_eV": 7.36, "difference_as_percent": -0.4}, "search_by_charge": {"−2": "It found no state more than 0.05 eV lower."}}}, "HSE06": {"method": {"name": "HSE06 supercell at one k-point, with the atoms relaxed from where r²SCAN left them after a search in PBEsol, and also from where the other hybrid did, and corrected for its size, with r²SCAN's changes of energy in a larger supercell of 160 atoms", "program": "Our DFT code, after the semilocal runs in VASP 6.6.1, with our own scripts for the search, the relaxations and the size correction", "known_error": "As it's run here, against 18 measured levels of s and p elements on a site (13 in Si or Ge), this method was 0.08 eV off on average, or 9% of the gap (36% at worst), and mostly too high, where guessing mid-gap is 32% off. That passed our mark. The tests of the method as it's run here weren't blind: the calculation, and our rules for which values count, were refined after results on those cases had been seen, though nothing was fitted to them. It usually binds a localised hole less deeply than the study in r²SCAN does."}, "values": {"host_band_gap_eV": 5.71, "stable_charges": [2, 1, 0, -1, -2], "transition_levels": [{"charges": "+2/+1", "above_valence_band_eV": 0.41, "below_conduction_band_eV": 5.31}, {"charges": "+1/0", "above_valence_band_eV": 0.64, "below_conduction_band_eV": 5.07}, {"charges": "0/-1", "above_valence_band_eV": 0.95, "below_conduction_band_eV": 4.77}, {"charges": "-1/-2", "above_valence_band_eV": 1.1, "below_conduction_band_eV": 4.61}], "capture_of_a_carrier": {"charge_before": -1, "captures": "electron", "zero_phonon_line_eV": 4.61, "relaxation_energy_eV": 1.44, "mean_phonon_energy_meV": 62, "huang_rhys_factor": 23.4, "classical_barrier_to_nonradiative_capture_eV": 1.74, "emission_peak_if_radiative_eV": 3.17, "emission_width_at_300_K_eV": 0.77}}}, "DD-RSH-CAM": {"method": {"name": "DD-RSH-CAM supercell at one k-point, with the atoms relaxed from where r²SCAN left them after a search in PBEsol, and also from where the other hybrid did, and corrected for its size, with r²SCAN's changes of energy in a larger supercell of 160 atoms", "program": "Our DFT code, after the semilocal runs in VASP 6.6.1, with our own scripts for the search, the relaxations and the size correction", "known_error": "As it's run here, against 16 measured levels of s and p elements on a site (13 in Si or Ge), this method was 0.10 eV off on average, or 10% of the gap (42% at worst), and mostly too high, where guessing mid-gap is 31% off. That passed our mark. It gave no value for 2 more. The tests of the method as it's run here weren't blind: the calculation, and our rules for which values count, were refined after results on those cases had been seen, though nothing was fitted to them. Localised holes have come out over 1 eV too deep, which for Li in MgO is over 150% of the measured depth."}, "values": {"host_band_gap_eV": 7.28, "stable_charges": [2, 1, 0, -1, -2], "transition_levels": [{"charges": "+2/+1", "above_valence_band_eV": 1.44, "below_conduction_band_eV": 5.84}, {"charges": "+1/0", "above_valence_band_eV": 1.66, "below_conduction_band_eV": 5.62}, {"charges": "0/-1", "above_valence_band_eV": 2.0, "below_conduction_band_eV": 5.28}, {"charges": "-1/-2", "above_valence_band_eV": 2.18, "below_conduction_band_eV": 5.1}], "capture_of_a_carrier": {"charge_before": -1, "captures": "electron", "zero_phonon_line_eV": 5.1, "relaxation_energy_eV": 1.43, "mean_phonon_energy_meV": 60, "huang_rhys_factor": 24.0, "classical_barrier_to_nonradiative_capture_eV": 2.35, "emission_peak_if_radiative_eV": 3.67, "emission_width_at_300_K_eV": 0.76}}}}, "agreement": "The functionals r²SCAN, HSE06 and DD-RSH-CAM agree that this defect can turn negative (an acceptor level), but not on whether it can also turn positive (a donor level): in r²SCAN it is stable at a charge of 0, −1 and −2; in HSE06 and DD-RSH-CAM at +2, +1, 0, −1 and −2. A level counts here however deep it is, and needn't dope the crystal. In r²SCAN a state at a disputed charge isn't counted, so that difference may not be real. Further charges may be stable in r²SCAN. Of the levels that can be compared, (+2/+1) differs most: HSE06 and DD-RSH-CAM put it 7% and 20% of the way up their gaps, and differ by 13% of the gap. Levels that aren't settled in r²SCAN are left out of this comparison, and may differ more. These results aren't independent: the hybrids start from r²SCAN's structures and spins, or from each other's, and try no other charge, and r²SCAN takes HSE06's band edges.", "formation_energy_from_the_elements_in_mid_gap": {"about": "The guest comes from its element at 0 K, and any atom that it replaces returns to its own, so no compound limits their chemical potentials. The Fermi level is in the middle of HSE06's gap, and each method has its own lowest charge there. The elements have r²SCAN's structures and magnetic orders in each method, but for weak moments and moves worth under 0.05 eV, and any change that r²SCAN found in a larger supercell is added in each. Unless it's noted otherwise, the r²SCAN and rev-vdW-DF2 values are VASP's, shifted by our DFT code's difference from it on single points in r²SCAN. The HSE06 value comes from the same code and supercells as its levels, with no dispersion forces. The rev-vdW-DF2 value comes from single points in VASP on r²SCAN's structures and spins, at each charge within 0.5 eV of the lowest in r²SCAN. HSE06's and rev-vdW-DF2's formation energies haven't been checked against measurements. HSE06's value rests on elemental Sc, and a hybrid is poorly suited to a metal with partly filled d bands.", "r²SCAN": {"program": "VASP, shifted towards our DFT code", "charge": -2, "energy_eV": 7.36}, "HSE06": {"program": "our DFT code", "charge": -2, "energy_eV": 7.75, "by_charge_with_fermi_level_at_valence_band_top_eV": {"+2": 10.37, "+1": 10.78, "0": 11.41, "−1": 12.36, "−2": 13.46}}, "rev-vdW-DF2": {"program": "VASP, shifted towards our DFT code", "charge": -2, "energy_eV": 6.72}, "agreement": {"on_the_sign": "they agree", "spread_eV": 1.03, "spread_as_percent_of_the_mean_size": 14}}, "explaining_quantities": {"about": "These are for the first supercell, and the charges that came out stable, except those whose energy is only an estimate. Each functional relaxes from the last one's structure, and stops once it's predicted to gain under 8 meV more (16 in r²SCAN, after its first step), so distances may be a few hundredths of an Å off its own minimum, or still the last one's. One k-point can split bonds that should be equal, by as much as 6% for a soft centre in a narrow gap, and so a splitting of that size doesn't show a real distortion. A guest's move off its site may be false too. Orbitals are Kohn–Sham ones at the supercell's one k-point, which misses the band edges, and count from that functional's own valence-band top with no correction for the cell's charge, so they aren't transition levels. The nearest atoms needn't all be bonded.", "host_band_edges_on_r²SCAN's_structure_with_the_mean_potentials_aligned": {"r²SCAN": {"valence_band_top_eV": 0.0, "conduction_band_bottom_eV": 4.45}, "HSE06": {"valence_band_top_eV": -0.68, "conduction_band_bottom_eV": 5.02}}, "host_static_permittivity_in_r²SCAN_principal_values": [15.6, 15.6, 15.6], "r²SCAN": {"moments_and_shares": "within VASP's atomic spheres", "nearest_atoms_of_the_replaced_atom_Å": {"O": [2.12, 2.12, 2.12, 2.12, 2.12, 2.12]}, "by_charge": {"-1": {"nearest_atoms_Å": {"O": [2.43, 2.45, 2.45, 2.46, 2.47, 2.48]}, "guest_off_its_site_Å": 0.09, "largest_move_of_a_host_atom_Å": 0.49, "percent_of_the_trapped_carrier_on_the_guest": 2}, "-2": {"no_atom_moved_in_this_functional": true, "nearest_atoms_Å": {"O": [2.45, 2.45, 2.45, 2.45, 2.45, 2.45]}, "guest_off_its_site_Å": 0.01, "largest_move_of_a_host_atom_Å": 0.36, "the_cell's_moment_μB": 0, "highest_filled_orbital": {"eV": 0.18, "percent_on_the_guest": 1}, "lowest_empty_orbital": {"eV": 4.72, "percent_on_the_guest": 0}}}}, "HSE06": {"moments_and_shares": "Hirshfeld's and Voronoi's, in our DFT code", "nearest_atoms_of_the_replaced_atom_Å": {"O": [2.12, 2.12, 2.12, 2.12, 2.12, 2.12]}, "by_charge": {"+2": {"nearest_atoms_Å": {"O": [2.45, 2.46, 2.48, 2.5, 2.5, 2.51]}, "guest_off_its_site_Å": 0.07, "largest_move_of_a_host_atom_Å": 0.47, "the_cell's_moment_μB": 4, "moment_on_the_guest_μB": 0.04, "highest_filled_orbital": {"eV": -0.05, "percent_on_the_guest": 0}, "lowest_empty_orbital": {"eV": 1.63, "percent_on_the_guest": 2}}, "+1": {"nearest_atoms_Å": {"O": [2.45, 2.45, 2.48, 2.5, 2.5, 2.51]}, "guest_off_its_site_Å": 0.05, "largest_move_of_a_host_atom_Å": 0.5, "the_cell's_moment_μB": 1, "moment_on_the_guest_μB": 0.01, "highest_filled_orbital": {"eV": -0.01, "percent_on_the_guest": 1}, "lowest_empty_orbital": {"eV": 1.82, "percent_on_the_guest": 1}}, "0": {"nearest_atoms_Å": {"O": [2.45, 2.46, 2.46, 2.48, 2.49, 2.51]}, "guest_off_its_site_Å": 0.09, "largest_move_of_a_host_atom_Å": 0.48, "the_cell's_moment_μB": 2, "moment_on_the_guest_μB": 0.02, "highest_filled_orbital": {"eV": 0.07, "percent_on_the_guest": 1}, "lowest_empty_orbital": {"eV": 1.89, "percent_on_the_guest": 1}}, "-1": {"nearest_atoms_Å": {"O": [2.45, 2.46, 2.47, 2.48, 2.48, 2.5]}, "guest_off_its_site_Å": 0.07, "largest_move_of_a_host_atom_Å": 0.5, "the_cell's_moment_μB": 1, "moment_on_the_guest_μB": 0.01, "highest_filled_orbital": {"eV": 0.12, "percent_on_the_guest": 1}, "lowest_empty_orbital": {"eV": 2.11, "percent_on_the_guest": 1}}, "-2": {"nearest_atoms_Å": {"O": [2.46, 2.46, 2.46, 2.46, 2.46, 2.46]}, "guest_off_its_site_Å": 0.01, "largest_move_of_a_host_atom_Å": 0.36, "the_cell's_moment_μB": 0, "highest_filled_orbital": {"eV": 0.12, "percent_on_the_guest": 1}, "lowest_empty_orbital": {"eV": 5.97, "percent_on_the_guest": 0}}}}, "DD-RSH-CAM": {"moments_and_shares": "Hirshfeld's and Voronoi's, in our DFT code", "nearest_atoms_of_the_replaced_atom_Å": {"O": [2.12, 2.12, 2.12, 2.12, 2.12, 2.12]}, "by_charge": {"+2": {"nearest_atoms_Å": {"O": [2.43, 2.44, 2.48, 2.48, 2.49, 2.49]}, "guest_off_its_site_Å": 0.02, "largest_move_of_a_host_atom_Å": 0.43, "the_cell's_moment_μB": 4, "moment_on_the_guest_μB": 0.05, "highest_filled_orbital": {"eV": -0.03, "percent_on_the_guest": 0}, "lowest_empty_orbital": {"eV": 3.65, "percent_on_the_guest": 2}}, "+1": {"nearest_atoms_Å": {"O": [2.45, 2.45, 2.46, 2.48, 2.49, 2.5]}, "guest_off_its_site_Å": 0.02, "largest_move_of_a_host_atom_Å": 0.45, "the_cell's_moment_μB": 1, "moment_on_the_guest_μB": 0.01, "highest_filled_orbital": {"eV": 0.03, "percent_on_the_guest": 1}, "lowest_empty_orbital": {"eV": 3.82, "percent_on_the_guest": 2}}, "0": {"nearest_atoms_Å": {"O": [2.44, 2.45, 2.45, 2.46, 2.49, 2.5]}, "guest_off_its_site_Å": 0.03, "largest_move_of_a_host_atom_Å": 0.45, "the_cell's_moment_μB": 2, "moment_on_the_guest_μB": 0.03, "highest_filled_orbital": {"eV": 0.1, "percent_on_the_guest": 1}, "lowest_empty_orbital": {"eV": 3.91, "percent_on_the_guest": 2}}, "-1": {"nearest_atoms_Å": {"O": [2.45, 2.45, 2.45, 2.46, 2.46, 2.49]}, "guest_off_its_site_Å": 0.03, "largest_move_of_a_host_atom_Å": 0.44, "the_cell's_moment_μB": 1, "moment_on_the_guest_μB": 0.01, "highest_filled_orbital": {"eV": 0.15, "percent_on_the_guest": 1}, "lowest_empty_orbital": {"eV": 3.93, "percent_on_the_guest": 2}}, "-2": {"nearest_atoms_Å": {"O": [2.46, 2.46, 2.46, 2.46, 2.46, 2.46]}, "guest_off_its_site_Å": 0.0, "largest_move_of_a_host_atom_Å": 0.37, "the_cell's_moment_μB": 0, "highest_filled_orbital": {"eV": 0.2, "percent_on_the_guest": 1}, "lowest_empty_orbital": {"eV": 7.55, "percent_on_the_guest": 0}}}}}, "structure": {"host": {"relaxed_in": "r²SCAN", "relaxed_by": "our DFT code", "cell": {"a": 9.834}, "sites": [["Sc", "8a", 0, 0, 0], ["Sc", "24d", 0.2859, 0, 0.25], ["O", "48e", 0.0955, 0.1415, 0.6312]], "starting_structure": "a measured one from the Crystallography Open Database"}, "defect_in_r²SCAN": {"supercell_vectors_Å": [[0.0, 0.0, -9.834], [0.0, 9.834, 0.0], [9.834, 0.0, 0.0]], "the_16_nearest_atoms_from_the_guest_by_charge_Å": {"-1": [["O", -1.34, 1.24, -1.6], ["O", 1.26, -1.55, -1.41], ["O", 1.49, -1.12, 1.59], ["O", -1.13, 1.66, 1.42], ["O", 1.64, 1.44, -1.16], ["O", -1.61, -1.33, 1.33], ["Sc", -2.41, 2.23, -0.04], ["Sc", 0.13, -2.48, 2.15], ["Sc", 2.56, -2.09, 0.03], ["Sc", 2.21, 0.02, -2.46], ["Sc", 0.11, 2.53, -2.14], ["Sc", -2.15, 0.23, 2.55], ["O", -3.34, -1.21, -0.89], ["Sc", -2.73, 0.11, -2.47], ["Sc", 0.11, -2.4, -2.82], ["Sc", -2.42, -2.81, 0.04]], "-2": [["O", 1.41, -1.2, 1.6], ["O", -1.2, 1.6, 1.41], ["O", 1.6, 1.41, -1.2], ["O", 1.18, -1.61, -1.42], ["O", -1.42, 1.18, -1.61], ["O", -1.61, -1.42, 1.18], ["Sc", 2.47, -2.16, 0.03], ["Sc", 0.03, 2.47, -2.16], ["Sc", -2.16, 0.03, 2.47], ["Sc", 2.15, -0.04, -2.48], ["Sc", -0.04, -2.48, 2.15], ["Sc", -2.48, 2.15, -0.04], ["Sc", 2.81, -0.05, 2.45], ["Sc", 2.45, 2.81, -0.05], ["Sc", -0.05, 2.45, 2.81], ["Sc", -2.82, 0.04, -2.47]]}}}, "notes": {"on all the methods": ["Charges from +2 to −2 were calculated, in a supercell of 80 atoms whose images lie 9.8 Å apart. There, at one mean-value k-point, away from Γ, VASP relaxed 111 defect structures with PBEsol, and then, with r²SCAN, the best at each charge that the defect held. A relaxation stops, often at its first step in the second functional, once it is predicted to gain under 4 meV more in the first or 8 meV in the second (16 after its first step), and that gain is counted. One that runs out of steps may have up to 50 meV left. The size correction (after Kumagai and Oba) uses a static permittivity of 15.6. Of the structures in PBEsol, 28 began from random distortions on the reported site, at charges of +2, +1, 0, −1 and −2. Where PBEsol left other forms near the best there, the lowest few were relaxed in r²SCAN too. That stage, with its finds carried to nearby charges, lowered the first supercell's own state by 0.46 eV at +1. Each of two sites of Sc had its own search through the charges. The numbers here are for the site Sc1, on which the defect costs least in PBEsol at a charge of −2.", "The levels on the other site are only for information, and are from r²SCAN's energies in the first supercell, counted from HSE06's valence-band top. On Sc2 it costs 0.36 eV more in mid-gap, and has (+2/−1) unsettled at 0.68 eV; (−1/−2) at 1.50 eV.", "Only the nearest neighbours are listed, so longer bonds may be left out.", "An element's sites are numbered in the order in which the structure lists them.", "Every value leaves out spin–orbit coupling, which in r²SCAN hardly changes the host's gap.", "The host was relaxed with its symmetry kept. On a coarser k-mesh that both codes took, VASP's gap with the supercell's PAW files differs from our DFT code's in HSE06 by −0.010 eV (−0.2%), and in DD-RSH-CAM by +0.015 eV (+0.2%).", "DD-RSH-CAM's share of exact exchange comes from the electronic permittivity in r²SCAN, and wasn't made self-consistent. Fitted to the screening in the random-phase approximation on r²SCAN's bands, its inverse range is 1.45 Å⁻¹.", "The search can still miss a lower structure. In 91 settled defects of a random sample, twelve further random starting structures at each charge that they held lowered the least energy at some Fermi level by over 0.1 eV in 11, in r²SCAN's first supercell. The median of those falls was 0.4 eV (17% of the gap), and the largest 1.9 eV. Counting unstable charges too, 27 of 424 states fell by over 0.1 eV. This record's values include no such further random structures.", "At a charge of +1, the stage with random starts replaced the search's earlier state, for a gain of under 0.5 eV. That earlier state didn't go on to any larger supercell or hybrid, where it could be the lower. ", "To scale any error here, 0.1 eV is 1.8% of this crystal's gap in HSE06. The tests and other runs of ours that the methods' notes cite mostly used earlier builds of the programs."], "on r²SCAN": ["Aligned by the mean electrostatic potential, HSE06's valence-band top lies 0.68 eV below r²SCAN's, and its conduction-band bottom 0.57 eV above r²SCAN's, whose gap is 4.45 eV with the supercell's settings. Unless it is said below, a deep level stays put while those edges move, so its depth changes by that edge's shift.", "With r²SCAN, VASP also relaxed the states that are stable or nearly so in a larger supercell, of 160 atoms whose images lie 13.9 Å apart, and corrected them likewise. That changed their energies by +0.01 eV at −1, +0.03 eV at −1 with the hole trapped and −0.01 eV at −2. The results include those changes, while the structures and the relaxation that follows a capture are the first cell's. Any other charge takes the change of the nearest one that was repeated without a trapped carrier. Counting from the valence-band top, the first cell alone gave (0/−1) not settled; (−1/−2) at 1.42 eV.", "The level (0/−1) isn't given: a further hole may well be held like the one before it, but this method can't show how deeply. At the level (−1/−2) the hole is localised on a pair of O that were 2.60 Å apart. Its energy is taken from the orbital that it empties, in the distorted cell with that orbital filled, since r²SCAN would spread it out, and moves with the valence-band top from r²SCAN to HSE06. It isn't known whether the defect can turn positive.", "At a charge of −2, it has 6 O at 2.45 Å, where Sc had 6 O at 2.12 Å. At a charge of −1 the defect has the localised hole. It is shared by two O, which close from 2.60 to 2.35 Å and hold 53% and 25% of its orbital.", "At a charge of −1 the defect can capture an electron from the conduction-band bottom, which frees 4.31 eV. The atoms then move, by 2.0 amu^½ Å in mass-weighted distance, and give 1.18 eV to phonons, so the emission peaks at 3.13 eV. Of that relaxation, 0.32 eV is the correction for the cell's size, mostly for the ions' polarisation beyond it. The motion and its forces are only those within the cell. By the forces that set off that motion, the phonons' mean energy is 62 meV, and so the Huang–Rhys factor is 19. That makes the band 0.64 eV wide at half its height in the cold, and 0.70 eV at 300 K. The two states' parabolas cross 2.1 eV up, which is the classical barrier to capture without light. Any error in HSE06's gap passes into these energies. Stiff modes rule the phonons' mean energy, so the Huang–Rhys factor is a lower bound. In our tests of an earlier version of this method in GaN, emission peaks were 0.15 to 0.9 eV too low, or 4 to 26% of its gap.", "These further numbers aren't settled. States at a charge of +1 and 0 aren't counted, since this method can't put a further, loosely held hole on the same footing as the trapped first one. If they are counted, then by r²SCAN's own states, at +2, +1, 0, −1 and −2, without the trapped one, (+1/0) lies 0.76 eV above the valence-band top, and (0/−1) lies 1.04 eV above the valence-band top.", "By this method a hole also traps itself in the perfect crystal, by 0.43 eV, so no more than the rest of its depth binds it to the defect.", "These numbers aren't settled, and are only for information. With the Fermi level at the valence-band top, the formation energy came out at 5.42 eV or less at a charge of 0. A bound isn't a run's energy, but that of the next charge with a weakly bound carrier added.", "O₂ is taken as no richer than at 1000 K and 1 bar, and all else is at 0 K. With the Fermi level less than 2.22 eV below the conduction-band bottom its energy is below zero, so it would form until it had pushed the Fermi level back.", "The supercell's shape and volume were held, and the strain around this K reaches its images, so the formation energies may be too high or too low.", "HSE06 often makes so wide a gap too narrow, by a few tenths of an eV or, in the widest, by over 2 eV, so levels may lie further from one edge or both than is given, and one just inside the true gap may be missed. The edges' error also passes into the formation energies of charged states, and of those with a shallow or localised carrier.", "The chemical potentials rest on energies at 0 K in r²SCAN, by our DFT code, of the elements, the host and any competing phases, each relaxed within its symmetry and searched for lower magnetic states in small cells. Those phases were picked from lists of known and predicted crystals by earlier calculations and learned potentials' estimates, so one may have been missed. Unmeasured cells that seem to be only the host with a little of the guest weren't counted."], "on HSE06": ["Our DFT code then relaxed the perfect cell and seven of the defect's structures in HSE06, on the same lattice. The perfect cell's atoms moved by up to 0.01 Å, which gained 0.01 eV, and the defect's structures were given the same moves beforehand. The valence-band top and the gap of 5.71 eV are HSE06's by our DFT code for the crystal's own cell, whose atoms were relaxed likewise, but on a k-mesh and with its symmetry kept. That widened the gap by 0.02 eV.", "At each structure's end our DFT code searched for a lower electronic state, with the net spin free. The atoms were held in that search, so it can miss a state that is lower only once they have moved. For the states that count it found none more than 0.03 eV lower.", "At a charge of 0 the defect was also relaxed from the structure and spin that it has in DD-RSH-CAM, which gave no clearly lower state that it holds tightly.", "With r²SCAN, VASP also relaxed the states that are stable or nearly so in a larger supercell, of 160 atoms whose images lie 13.9 Å apart, and corrected them likewise. That changed their energies by +0.03 eV at −1 and −0.01 eV at −2. HSE06 wasn't run in that cell, and its energies at those charges are given the same changes. Any other charge takes the change of the nearest one that was repeated without a trapped carrier. Where its own hole is spread and not trapped, that state takes the change of the one without it.", "As the Fermi level rises through the gap, the defect's charge goes from +2 to +1, then 0, then −1, then −2. (+2/+1) lies 0.41 eV above the valence-band top and 5.31 eV below the conduction-band bottom. (+1/0) lies 0.64 eV above the valence-band top and 5.07 eV below the conduction-band bottom. (0/−1) lies 0.95 eV above the valence-band top and 4.77 eV below the conduction-band bottom. (−1/−2) lies 1.10 eV above the valence-band top and 4.61 eV below the conduction-band bottom.", "Counting from the valence-band top, the study from r²SCAN's energies, in HSE06's gap of 5.69 eV on r²SCAN's structure, has (0/−1) not settled; (−1/−2) at 1.38 eV. That study's energy at a charge of −1 isn't plain r²SCAN's, whose self-interaction tends to spread a carrier. The trapped hole's energy is taken from its orbital, as calculated in the same structure without that carrier.", "At a charge of −2, it has 6 O at 2.46 Å, where Sc had 6 O at 2.12 Å. At a charge of −1, with one unpaired electron and 88% of the atoms' spin on two O, it has 6 O at 2.45 to 2.50 Å, where Sc had 6 O at 2.12 Å. At a charge of 0, with two unpaired electrons and 68% of the atoms' spin on two O, it has 6 O at 2.45 to 2.51 Å, where Sc had 6 O at 2.12 Å. At a charge of +1, with one unpaired electron and 70% of the atoms' spin on three O, it has 6 O at 2.45 to 2.51 Å, where Sc had 6 O at 2.12 Å. At a charge of +2, with four unpaired electrons and 70% of the atoms' spin on four O, it has 6 O at 2.45 to 2.51 Å, where Sc had 6 O at 2.12 Å.", "The defect's own relaxation in HSE06 gained 1.08 eV at +2, 0.13 eV at +1, 0.57 eV at 0, 0.02 eV at −1 and 0.01 eV at −2. With self-interaction taken out, the study in r²SCAN traps a hole 1.38 eV from the valence-band top, at a charge of −1. Methods can differ by half an eV or more on such a carrier, even on one structure.", "At a charge of −1 the defect can capture an electron from the conduction-band bottom, which frees 4.61 eV. The atoms then move, by 2.2 amu^½ Å in mass-weighted distance, and give 1.44 eV to phonons, so the emission peaks at 3.17 eV. Of that relaxation, 0.35 eV is the correction for the cell's size, mostly for the ions' polarisation beyond it. The motion and its forces are only those within the cell. By the forces that set off that motion, the phonons' mean energy is 62 meV, and so the Huang–Rhys factor is 23. That makes the band 0.70 eV wide at half its height in the cold, and 0.77 eV at 300 K. The two states' parabolas cross 1.7 eV up, which is the classical barrier to capture without light. Any error in HSE06's gap passes into these energies. Stiff modes rule the phonons' mean energy, so the Huang–Rhys factor is a lower bound. This hybrid's light, as it's calculated here, wasn't checked against measurement.", "The charges +1 and −1 are stable by 0.12 eV at most, which is within this method's error, so they may not all be stable. HSE06 often makes so wide a gap too narrow, by a few tenths of an eV or, in the widest, by over 2 eV, so levels may lie further from one edge or both than is given, and one just inside the true gap may be missed.", "The search can miss holes that are trapped on separate anions, and the hybrid was given a further start for them only where its notes say so, on one choice of atoms. So a state with several holes may lie lower than any here, by some tenths of an eV or more, which would move or add levels on the valence band's side."], "on DD-RSH-CAM": ["Our DFT code then relaxed the perfect cell and seven of the defect's structures in DD-RSH-CAM, on the same lattice. The perfect cell's atoms moved by up to 0.01 Å, which gained 0.05 eV, and the defect's structures were given the same moves beforehand. The valence-band top and the gap of 7.28 eV are DD-RSH-CAM's by our DFT code for the crystal's own cell, whose atoms were relaxed likewise, but on a k-mesh and with its symmetry kept. That widened the gap by 0.05 eV. DD-RSH-CAM's share of exact exchange falls from 100% at short range to 24% at long range, which is the inverse of the crystal's electronic permittivity, and is half way between at 0.3 Å.", "At each structure's end our DFT code searched for a lower electronic state, with the net spin free. The atoms were held in that search, so it can miss a state that is lower only once they have moved. For the states that count it found none more than 0.03 eV lower.", "At a charge of 0 the defect was also relaxed from the structure and spin that it has in HSE06, which gave no clearly lower state that it holds tightly.", "With r²SCAN, VASP also relaxed the states that are stable or nearly so in a larger supercell, of 160 atoms whose images lie 13.9 Å apart, and corrected them likewise. That changed their energies by +0.03 eV at −1 and −0.01 eV at −2. DD-RSH-CAM wasn't run in that cell, and its energies at those charges are given the same changes. Any other charge takes the change of the nearest one that was repeated without a trapped carrier. Where its own hole is spread and not trapped, that state takes the change of the one without it.", "As the Fermi level rises through the gap, the defect's charge goes from +2 to +1, then 0, then −1, then −2. (+2/+1) lies 1.44 eV above the valence-band top and 5.84 eV below the conduction-band bottom. (+1/0) lies 1.66 eV above the valence-band top and 5.62 eV below the conduction-band bottom. (0/−1) lies 2.00 eV above the valence-band top and 5.28 eV below the conduction-band bottom. (−1/−2) lies 2.18 eV above the valence-band top and 5.10 eV below the conduction-band bottom.", "Counting from the valence-band top, the study from r²SCAN's energies, in HSE06's gap of 5.7 eV, has (0/−1) not settled; (−1/−2) at 1.38 eV. That puts (−1/−2) 4.31 eV below HSE06's conduction-band bottom. That study's energy at a charge of −1 isn't plain r²SCAN's, whose self-interaction tends to spread a carrier. The trapped hole's energy is taken from its orbital, as calculated in the same structure without that carrier.", "At a charge of −2, it has 6 O at 2.46 Å, where Sc had 6 O at 2.12 Å. At a charge of −1, with one unpaired electron and 80% of the atoms' spin on one O, it has 6 O at 2.45 to 2.49 Å, where Sc had 6 O at 2.12 Å. At a charge of 0, with two unpaired electrons and 82% of the atoms' spin on two O, it has 6 O at 2.44 to 2.50 Å, where Sc had 6 O at 2.12 Å. At a charge of +1, with one unpaired electron and 83% of the atoms' spin on three O, it has 6 O at 2.45 to 2.50 Å, where Sc had 6 O at 2.12 Å. At a charge of +2, with four unpaired electrons and 82% of the atoms' spin on four O, it has 6 O at 2.43 to 2.49 Å, where Sc had 6 O at 2.12 Å.", "The defect's own relaxation in DD-RSH-CAM gained 1.92 eV at +2, 0.34 eV at +1, 1.00 eV at 0, 0.10 eV at −1 and 0.01 eV at −2. With self-interaction taken out, the study in r²SCAN traps a hole 1.38 eV from the valence-band top, at a charge of −1. Methods can differ by half an eV or more on such a carrier, even on one structure.", "At a charge of −1 the defect can capture an electron from the conduction-band bottom, which frees 5.10 eV. The atoms then move, by 2.1 amu^½ Å in mass-weighted distance, and give 1.43 eV to phonons, so the emission peaks at 3.67 eV. Of that relaxation, 0.32 eV is the correction for the cell's size, mostly for the ions' polarisation beyond it. The motion and its forces are only those within the cell. By the forces that set off that motion, the phonons' mean energy is 60 meV, and so the Huang–Rhys factor is 24. That makes the band 0.69 eV wide at half its height in the cold, and 0.76 eV at 300 K. The two states' parabolas cross 2.3 eV up, which is the classical barrier to capture without light. Any error in DD-RSH-CAM's gap passes into these energies. Stiff modes rule the phonons' mean energy, so the Huang–Rhys factor is a lower bound. This hybrid's light, as it's calculated here, wasn't checked against measurement.", "The charges +1 and −1 are stable by 0.11 eV at most, which is within this method's error, so they may not all be stable. In our tests on oxides of Zn, Cd or main-group metals, DD-RSH-CAM's gap was usually wider than the measured one, in nine of them by 0.7 eV on average. So this gap may be too wide, and levels may lie nearer one edge or both than is given.", "The search can miss holes that are trapped on separate anions, and the hybrid was given a further start for them only where its notes say so, on one choice of atoms. So a state with several holes may lie lower than any here, by some tenths of an eV or more, which would move or add levels on the valence band's side."]}, "run_times": ["HSE06 single point, with a search for lower states, in our DFT code (80 atoms): 18 s on one H200.", "HSE06 relaxation, with a search for lower states, in our DFT code (80 atoms): 15 s on one H200.", "HSE06 band edges of the host in our DFT code (40 atoms): 44 s on 16 vCPUs (AMD EPYC).", "HSE06 relaxation of the host's own cell in our DFT code (40 atoms): 368 s on 8 vCPUs (Intel Xeon).", "HSE06 band edges of the host in our DFT code (40 atoms): 79 s on 8 vCPUs (AMD EPYC).", "HSE06 relaxation, with a search for lower states, in our DFT code, 7 runs (80 atoms): 654 to 6,494 s each on 8 vCPUs (AMD EPYC, Intel Xeon).", "DD-RSH-CAM single point, with a search for lower states, in our DFT code, 2 runs (80 atoms): 366 to 509 s each on 8 vCPUs (AMD EPYC, Intel Xeon).", "DD-RSH-CAM relaxation, with a search for lower states, in our DFT code, 8 runs (80 atoms): 453 to 7,559 s each on 8 vCPUs (AMD EPYC, Intel Xeon).", "DD-RSH-CAM band edges of the host in our DFT code, 2 runs (40 atoms): 67 to 193 s each on 16 vCPUs (AMD EPYC, Intel Xeon).", "DD-RSH-CAM relaxation of the host's own cell in our DFT code (40 atoms): 847 s on 8 vCPUs (Intel Xeon).", "HSE06 single point, with a search for lower states, in our DFT code (80 atoms): 243 s on 8 vCPUs (Intel Xeon).", "HSE06 single point of a reference in our DFT code, 2 runs (1 to 2 atoms): 16 to 34 s each on 8 vCPUs (AMD EPYC).", "r²SCAN single point, with a search for lower states, in our DFT code, 3 runs (80 atoms): 55 to 169 s each on 8 vCPUs (AMD EPYC, Intel Xeon).", "r²SCAN single point of a reference in our DFT code, 2 runs (1 to 2 atoms): 4 to 11 s each on 8 vCPUs (AMD EPYC)."]}